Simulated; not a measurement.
{"formula": "PrEr3S6", "space_group": "P2_1/m", "property": "refractive index and optical absorption", "method": {"name": "r²SCAN by independent particles, moved to HSE06's gap, without excitons, local fields, phonons or spin–orbit coupling", "program": "our DFT code"}, "notes": ["The 4f electrons of Pr and Er are held in the core, so every transition from or to them is missing, and the real crystal can absorb light below these onsets.", "The onsets share the error of HSE06's gap. In our tests on six semiconductors with 4f electrons in the core, HSE06's gap was narrower than the measured one, mostly an edge of absorption, by 0.35 eV on average and by up to 0.6.", "The remaining notes are on the crystal's structure and ground state.", "Pr and Er are calculated as trivalent, with their 4f electrons held in the core, so those moments and levels are left out. Their PAW files are pslibrary's, regenerated with an added f projector that was set by agreement with VASP.", "The gap in r²SCAN is typically 20 to 30% too narrow, by our tests."], "caution": "Some of these results are doubtful; see the notes after them.", "values": {"refractive_index_at_long_wavelengths": 2.49, "electronic_permittivity": 6.22, "refractive_index_at_589_nm": 2.67, "refractive_index_at_589_nm_by_polarisation": {"at 9° from a": 2.64, "along b": 2.67, "nearly perpendicular to the ab plane": 2.68}, "birefringence_at_long_wavelengths": 0.024, "birefringence_at_589_nm": 0.035, "abbe_number": null, "onset_of_direct_absorption_at_1_per_μm_eV": 2.46, "onset_above_band_gap_eV": 0.68, "onset_of_direct_absorption_at_10_per_μm_eV": 3.86, "direct_absorption_at_589_nm_per_μm": 0.052, "efficiency_of_an_ideal_solar_cell_0.5_μm_thick_by_direct_absorption_percent": 10.2}, "structure": {"cell": {"a": 11.01, "b": 3.964, "c": 11.282, "beta": 108.86}, "sites": [["Pr", "2e", 0.0501, 0.25, 0.1959], ["Er", "2e", 0.1616, 0.25, 0.5874], ["Er", "2e", 0.4428, 0.25, 0.3331], ["Er", "2e", 0.6795, 0.25, 0.0017], ["S", "2e", 0.1202, 0.25, 0.9637], ["S", "2e", 0.3938, 0.25, 0.5575], ["S", "2e", 0.4778, 0.25, 0.1115], ["S", "2e", 0.7321, 0.25, 0.7711], ["S", "2e", 0.8017, 0.25, 0.2514], ["S", "2e", 0.9181, 0.25, 0.5922]], "relaxed_in": "r²SCAN", "starting_structure": "a calculated one from the Materials Project"}, "ground_state": {"method": "r²SCAN", "program": "our DFT code", "energy_above_hull_meV_per_atom": 0, "magnetic_order_without_4f_moments": "none"}, "notes_on_the_results": {"notes": ["Every transition is moved up by 0.47 eV, which makes the least direct gap 1.78 eV, as in HSE06. That is also its band gap.", "The transition across r²SCAN's least direct gap, at Γ, is forbidden or nearly so: its Kane energy 2|p|²/m is under 0.01 eV. The first transition at that point whose mean Kane energy is 1 eV or more lies 1.41 eV higher.", "Direct absorption that is under 1 per μm, but can still matter in a thick piece, begins at the least direct gap of 1.78 eV.", "Some polarisation reaches 1 per μm at 2.33 eV, and at 2.59 eV all of them do, a spread of 0.26 eV. The first polarisation lies at 23° from c and the last along b, 90° apart.", "Up to 9 eV, the mean ε₂, smoothed, has a peak of 9.5 at 5.6 eV.", "Light of 589 nm lies above the direct gap, so the index there is the real part of a complex one, which we haven't tested and which can change fast with the wavelength. The mean index rises by 0.1576 from 656 to 486 nm, for an Abbe number of 10.6, which doesn't count, since the crystal absorbs at or near those wavelengths.", "Sunlight (AM1.5G) offers 20.1 mA/cm² above the band gap of 1.78 eV, of which a film 500 nm thick on a mirror, with no reflection at its front, absorbs 7.6. With only the radiative loss of a perfect absorber with that gap, a film's efficiency would be 10.2%."], "on_the_method": {"known_error": "We have no test with 4f electrons held in the core, and in our tests on 54 other crystals with direct gaps over 1.2 eV, it missed the refractive index measured below the gap by 3% on average."}}, "run_times": {"this_property": ["Our DFT code, HSE06 single point with band energies (20 atoms, 48 k-points, bands at 2 k-points): 3.9 min on 32 vCPUs (AMD EPYC).", "Our DFT code, r²SCAN single point with independent-particle optics, 2 runs (20 atoms, 48 k-points): 37 s (1 k-point for the optics, 70 empty bands) and 17 min (127 empty bands) on 4 vCPUs (AMD EPYC).", "Together these used 3.3 vCPU-hours."]}}